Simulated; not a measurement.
{"formula": "Y3PSe2", "space_group": "Immm", "property": "optical response and colour of a metal", "method": {"name": "r²SCAN", "program": "dft", "known_error": "In our tests on 21 metals, its reflectance near 633 nm missed the measured one by 4 percentage points in the median, but by 19 to 28 in copper, TiN and AuAl₂, and in an earlier test by 38 in VN."}, "notes": ["The spectrum is that of independent particles, without local fields or spin–orbit coupling. The free electrons' damping isn't calculated, but taken as 0.1 eV. The transitions between bands are smeared by 0.1 eV, and their lifetimes, which would smooth peaks and dips, are left out.", "A reflectance is a flat surface's at normal incidence, and the colour is that of its mirror reflection in daylight. They and ε are means over polarisations. The film is free-standing and has that mean ε, and the sunlight is AM1.5G. The sphere is far smaller than the wavelength, and a value for a range is a mean over photon energy. The dip is the lowest clear local minimum from 390 to 750 nm, and its place is only rough.", "The lowest plasmon is taken as the first energy at which ε₁ rises through zero with an ε₂ under 2, or under 5 if that zero is sharp. The strongest peak of energy loss can lie far higher."], "values": {"unscreened_plasma_energy_of_free_electrons_eV": 4.78, "least_unscreened_plasma_energy_over_polarisations_eV": 3.56, "polarisation_of_plasmon_and_onset": "along b", "lowest_plasmon_eV": 2.08, "interband_onset_eV": null, "width_of_clear_window_above_plasmon_eV": 0.41, "reflectance_percent": {"450 nm": 17, "550 nm": 10, "633 nm": 37, "650 nm": 44}, "permittivity_at_633_nm": {"ε1": -1.0, "ε2": 2.3}, "dip_in_reflectance": {"wavelength_nm": 540, "reflectance_percent": 9}, "interband_ε2": {"0.5 eV": 28, "0.75 eV": 5.0, "1 eV": 8.5, "1.25 eV": 7.8, "1.5 eV": 3.7, "2 eV": 1.9, "3 eV": 2.9, "5 eV": 7.9}, "plasmonic_quality_−ε1/ε2_at_633_nm": 0.45, "colour_CIELAB": {"L*": 45, "a*": 32, "b*": -3, "C*": 32}, "sunlight_absorbed_by_an_opaque_piece_percent": 49, "daylight_through_a_10_nm_film_percent": 81, "width_of_hyperbolic_range_eV": 0.0, "absorption_of_a_small_sphere_in_water_um2_per_um3": {"400 to 700 nm": 20, "700 to 1350 nm": 21}, "mean_interband_ε2_from_800_to_2500_nm": 8.5}, "structure": {"cell": {"a": 4.031, "b": 5.706, "c": 12.315}, "sites": [["Y", "2a", 0, 0, 0], ["Y", "4i", 0, 0, 0.3481], ["P", "2d", 0.5, 0, 0.5], ["Se", "4j", 0.5, 0, 0.1705]], "relaxed_in": "r²SCAN", "starting_structure": "a calculated one from the Alexandria database"}, "ground_state": {"method": "r²SCAN", "program": "dft", "energy_above_hull_meV_per_atom": 3, "magnetic_order": "none"}, "notes_on_the_results": {"notes": ["The free electrons' plasma energy is 4.78 eV (5.0 along a, 5.5 along b and 3.6 along c). The plasmon is given for light polarised along b, where the crystal conducts best. With the transitions between bands, the lowest plasmon lies at 2.08 eV, where that polarisation's ε₁ rises through zero and ε₂, with the free electrons' part, is 1.1. By axis, the lowest plasmons are: 2.06 eV along a, 2.08 eV along b and none under 8 eV (a zero at 2.07 eV is too damped) along c.", "Up to 8 eV, the mean ε₂ of the transitions between bands has local peaks of 10 at 1.1 eV and 8.4 at 6.6 eV. For light polarised along b, the ε₂ of the transitions between bands is already over 1 at 0.3 eV, the lowest energy that is looked at, so no onset is given. But it falls under 1 higher up. Counting only energies below 5 eV, it stays there longest from 0.98 eV, and that stretch ends at 2.49 eV. It stays under 1 from the plasmon up to 2.49 eV, which is a clear window of 0.41 eV.", "At 633 nm, depending on the polarisation, it reflects 33% along a, 43% along b and 35% along c, a contrast of 10 points.", "Between 0.5 and 5 eV, a small sphere of it in water absorbs with its most prominent peak at 1.75 eV, where its cross-section for each volume is 81 μm² per μm³ and ε is −3.3 + 1.4i. The sphere's plasmon needs ε₁ near −3.5 and a small ε₂.", "From 6.71 eV to 7.11 eV, ε₁ is negative for one polarisation and positive for another, and that is the widest of several such stretches. But to count as hyperbolic it has to be larger in size than ε₂ in both, and no such range is 0.05 eV wide. Within that stretch it comes nearest at 7.04 eV, where ε is −0.13 + 7.5i along a, 0.48 + 7.8i along b and −0.39 + 6.8i along c."]}, "run_times": {"this_property": ["r²SCAN single point with independent-particle optics (6 atoms, 480 k-points, 56 empty bands, k·p interpolation between the k-points): 31 min on 4 vCPUs (AMD EPYC)."]}}